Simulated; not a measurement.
{"formula": "MgFePd2", "space_group": "P4/mmm", "property": "orbital make-up of the electronic states", "method": {"name": "r²SCAN, with Löwdin's projections of the states", "program": "our DFT code", "known_error": "In our tests on 61 crystals, our DFT code and VASP agreed within 0.05 eV on a centre and 1 point on a share nine times in ten, but another choice of orbitals often changes a share by 10 to 60% of itself, and typically moves a centre by 0.1 eV, or by 0.3 for an early metal's d and 0.7 for a metal's p."}, "notes": ["Our DFT code projects the states on free atoms' orbitals, made orthogonal by Löwdin's method, and our own script averages over energy, so counts and shares are approximate.", "A shell's centre is the mean energy of the middle 80% of its filled states, over all its element's atoms, and its marks are the means around their 10% and 90% points. Its count includes its share of the bonds, so a formally empty shell has one too.", "Energies are from the Fermi level, and states are counted down to −12 eV. A shell may have gaps between its marks, so its centre is a mean and needn't be a level. Weight in a distant band can pull a mark far out, and the centre too.", "Densities of states are of both spins, and are converged to about 5%, except beside narrow peaks and in dips. Those at the Fermi level are averaged over about 0.1 eV, so beside a steep edge they take in its tail.", "The rest of the states lies in shells that aren't named, such as most elements' outer s, or in no orbital, as between the atoms. Most metals' empty p shells aren't projected on, so their neighbours' counts and shares take in part of that weight.", "The remaining notes are on the crystal's structure and ground state.", "r²SCAN puts the magnetic metals Cr, Fe and Co too low in energy beside many of their compounds, so one that has been made can seem unstable, most of all where that element is among its competing phases.", "r²SCAN can give a metal moments that are too large, or that the real one lacks, and can choose the wrong order."], "caution": "The crystal's structure or ground state is in some doubt; see the notes after the results.", "values": {"filled_shells": {"Fe 3d": {"electrons_per_atom": 6.5, "centre_eV": -3.79, "lower_mark_eV": -5.6, "upper_mark_eV": -1.0}, "Pd 4d": {"electrons_per_atom": 9.5, "centre_eV": -3.52, "lower_mark_eV": -5.2, "upper_mark_eV": -2.0}}, "states_at_the_fermi_level_per_eV_per_atom": 0.54, "mean_states_per_eV_per_atom_in_ranges_from_the_fermi_level": {"−1.5 to 0 eV": 0.4, "−0.3 to 0 eV": 0.47, "0 to 0.3 eV": 0.59, "0 to 1.5 eV": 0.75}, "shares_at_the_fermi_level_percent": {"Fe 3d": 50, "Pd 4d": 17, "the rest": 33}, "states_at_the_fermi_level_per_eV_per_atom_of_its_element": {"Fe 3d": 1.06, "Pd 4d": 0.19}}, "structure": {"cell": {"a": 2.965, "c": 6.784}, "sites": [["Mg", "1a", 0, 0, 0], ["Fe", "1b", 0, 0, 0.5], ["Pd", "2h", 0.5, 0.5, 0.2678]], "relaxed_in": "r²SCAN", "starting_structure": "a calculated one from the Alexandria database"}, "ground_state": {"method": "r²SCAN", "program": "our DFT code", "energy_above_hull_meV_per_atom": 65, "magnetic_order": "antiferromagnetic", "kind_of_order_is_decided_in_this_method": false}, "notes_on_the_results": {"notes": ["Within 1.5 eV of the Fermi level the density of states, per eV and atom and averaged over about 0.1 eV, is highest (1.10) at +0.55 eV. It stays above half of that from +0.03 to +1.28 eV. Within 1.5 eV of the Fermi level it is lowest (0.35) at −0.35 eV.", "The remaining notes are on the crystal's structure and ground state.", "The magnetic order is undecided, since the lowest states are too close to rank with confidence."]}, "run_times": {"this_property": ["Our DFT code, r²SCAN single point with density of states (8 atoms, 432 k-points, 2,420-point k-mesh for the density of states, spin-polarised): 16 s on 16 vCPUs (AMD EPYC)."]}}